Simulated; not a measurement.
{"formula": "ThRu2", "space_group": "Fd-3m", "property": "surface energy and work function", "of": {"face": "(1 0 0)", "terminations": ["Th, with 2 Ru at 0.96 Å beneath it as cut", "2 Ru, with Th at 0.95 Å beneath it as cut"]}, "method": {"name": "r²SCAN on a slab", "program": "dft", "known_error": "In our r²SCAN tests on four faces of Fe and Ni, work functions were 0.25 to 1.0 eV too low, and Fe's mean surface energy matched measurement; other magnets' are untested."}, "notes": ["The slab was started in the crystal's magnetic order, and no other was tried at the face.", "The surface stress is rough: in our test on one face of a metal, it went from 0.8 to 1.9 N/m with the mesh and the thickness.", "The moments are sizes, for each element's outermost atoms, however deep those lie. Each is within a sphere whose radius is about 0.4 of its atom's shortest bond, so a change in that bond at the face changes the value by that alone.", "The slab's two sides differ, so its energy and stress are their means, and any pair of numbers is in the order of the terminations.", "The slab is bare and stoichiometric. A learned potential (PET-OMat) chose its cut and starting positions, from which r²SCAN relaxed it, with its middle held. A reconstruction may have been missed, and no other thickness was tried.", "The values leave out spin–orbit coupling.", "The remaining notes are on the crystal's structure and ground state.", "The magnetic orders were compared without spin–orbit coupling, which is strong on Ru, and can change which is lowest."], "caution": "Some of these results are doubtful; see the notes after them.", "values": {"mean_surface_energy_J_per_m2": 1.91, "work_function_eV": [2.95, 4.02], "mean_tensile_surface_stress_averaged_over_directions_N_per_m": 2.3, "outer_atoms_move_out_from_slab_middle_A": [{"Th": -0.02}, {"Ru": {"least": -0.34, "greatest": -0.2}}], "moment_within_spheres_of_topmost_atoms_μB": [{"Ru": 0.06}, {"Ru": 0.18}], "their_moment_within_spheres_in_the_crystal_μB": [{"Ru": 0.3}, {"Ru": 0.23}]}, "structure": {"origin_choice": 2, "cell": {"a": 7.638}, "sites": [["Th", "8a", 0.125, 0.125, 0.125], ["Ru", "16d", 0.5, 0.5, 0.5]], "relaxed_in": "r²SCAN", "starting_structure": "a measured one from the Crystallography Open Database", "slab": {"atoms": 36, "thickness_A": 11.5, "surface_cell": {"a": 5.38, "b": 10.84, "gamma": 90.0}}}, "ground_state": {"method": "r²SCAN", "program": "dft", "energy_above_hull_meV_per_atom": 59, "magnetic_order": "ferrimagnetic", "kind_of_order_is_decided_in_this_method": false}, "notes_on_the_results": {"notes": ["The cut breaks 34.3 Th–Ru (3.16 to 3.19 Å), 13.7 Ru–Ru (2.69 to 2.71 Å) and 6.9 Th–Th (3.30 to 3.32 Å) bonds per nm², for the two new faces together.", "Another cut of this face, which the learned potential puts about as low or lower, wasn't calculated to the end or failed a check.", "The remaining notes are on the crystal's structure and ground state.", "The magnetic order is undecided, since the lowest states are too close to rank with confidence. DFT often gives a metal weak moments that the real one lacks, so this one's may not be real.", "In its magnetic order, a distortion strains the crystal by up to 0.8%, which is averaged out in the structure that is given."]}, "run_times": {"this_property": ["The learned potential PET-OMat, first guess at the structure, which DFT may not use (12 atoms): 7 s on 4 vCPUs (Intel Xeon).", "The learned potential PET-OMat, screening and relaxations of candidate slabs, 3 runs (at most 96 atoms): from 77 s (1 face) to 6.8 min (7 faces) on 16 vCPUs (AMD EPYC), summing to 9.8 min.", "r²SCAN relaxation in a fixed cell, 6 runs (spin-polarised, cell with vacuum): from 4.1 min (24 atoms, 49 k-points, 5 steps) to 85 min (48 atoms, 28 k-points, 22 steps) on 16 vCPUs, summing to 2.4 h.", "r²SCAN relaxation in a fixed cell, 4 runs (spin-polarised, cell with vacuum): from 22 s (36 atoms, 28 k-points, 8 steps) to 1.7 min (72 atoms, 16 k-points, 23 steps) on one H100 GPU, summing to 3.9 min.", "r²SCAN single point, 7 runs: from 2.1 min (12 atoms, 968 k-points, spin-polarised) to 11 min (48 atoms, 66 k-points, spin-polarised, cell with vacuum) on 16 vCPUs, summing to 40 min.", "r²SCAN single point, 4 runs (spin-polarised): from 10 s (12 atoms, 935 k-points) to 23 s (48 atoms, 66 k-points, cell with vacuum) on one H100 GPU, summing to 69 s.", "r²SCAN single point, 2 runs: 5.0 min (24 atoms, 510 k-points) and 11 min (12 atoms, 900 k-points, spin-polarised) on 4 vCPUs.", "Together these used 52 vCPU-hours and 5.1 min of an H100.", "These runs were for 7 cuts of its faces together."]}}